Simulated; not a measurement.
{"formula": "Li2MgNpSe4", "space_group": "P2/m", "property": "orbital make-up of the electronic states", "method": {"name": "r²SCAN, with Löwdin's projections of the states", "program": "our DFT code", "known_error": "In our tests on 61 crystals, our DFT code and VASP agreed within 0.05 eV on a centre and 1 point on a share nine times in ten, but another choice of orbitals often changes a share by 10 to 60% of itself, and typically moves a centre by 0.1 eV, or by 0.3 for an early metal's d and 0.7 for a metal's p."}, "notes": ["Our DFT code projects the states on free atoms' orbitals, made orthogonal by Löwdin's method, and our own script averages over energy, so counts and shares are approximate.", "A shell's centre is the mean energy of the middle 80% of its filled states, over all its element's atoms, and its marks are the means around their 10% and 90% points. Its count includes its share of the bonds, so a formally empty shell has one too.", "Energies are from the valence-band top, and states are counted down to −12 eV, or −17 for Np 6d and Se 4p. A shell may have gaps between its marks, so its centre is a mean and needn't be a level. Weight in a distant band can pull a mark far out, and the centre too.", "In reality the 5f states of Np are much changed by spin–orbit coupling and by correlation, which are left out, so their figures are only a rough guide.", "The shares of the highest filled and the lowest empty state are means over any states that are degenerate with them. Those within 0.3 eV can differ, since a flatter band nearby can outweigh that state.", "The rest of the states lies in shells that aren't named, such as most elements' outer s, or in no orbital, as between the atoms. Most metals' empty p shells aren't projected on, so their neighbours' counts and shares take in part of that weight.", "The d shell of Np is wide enough to take in part of the neighbours' states, so its weight in the filled states can be too high.", "These states are calculated without spin–orbit coupling, which would split Se 4p.", "The remaining notes are on the crystal's structure and ground state.", "A partly filled 5f shell has several states in r²SCAN, and a calculation can end in one that is up to 0.1 eV per atom above the lowest, with another gap and another ranking of the magnetic orders.", "The ground state's moments on neptunium are the spins alone, without the orbital moments that spin–orbit coupling brings. The real moments on neptunium, and their order, may be quite different, or they may vanish.", "r²SCAN puts the filled 5f levels of neptunium too high and the empty ones too low, so the real gap may be much wider than r²SCAN's.", "r²SCAN can choose the wrong magnetic order, or give one to a crystal that really has none."], "structure": {"cell": {"a": 6.808, "b": 4.032, "c": 6.831, "beta": 108.98}, "sites": [["Li", "1a", 0, 0, 0], ["Li", "1e", 0.5, 0.5, 0], ["Mg", "1f", 0, 0.5, 0.5], ["Np", "1g", 0.5, 0, 0.5], ["Se", "2m", 0.2412, 0, 0.7411], ["Se", "2n", 0.2466, 0.5, 0.2471]], "relaxed_in": "r²SCAN", "starting_structure": "a calculated one from the Alexandria database"}, "values": {"filled_shells": {"Np 6d": {"electrons_per_atom": 2.3, "centre_eV": null, "lower_mark_eV": null, "upper_mark_eV": -1.3}, "Np 5f": {"electrons_per_atom": 4.0, "centre_eV": -0.83, "lower_mark_eV": -1.9, "upper_mark_eV": -0.3}, "Se 4p": {"electrons_per_atom": 4.9, "centre_eV": -1.93, "lower_mark_eV": -3.5, "upper_mark_eV": -0.6}}, "shares_within_0.3_eV_of_the_valence_band_top_percent": {"Se 4p": 52, "Np 5f": 46, "Np 6d": 1, "the rest": 2}, "shares_within_0.3_eV_of_the_conduction_band_bottom_percent": {"Np 5f": 81, "Se 4p": 13, "Np 6d": 3, "the rest": 3}, "shares_of_the_highest_filled_state_percent": {"Se 4p": 58, "Np 5f": 41, "the rest": 1}, "shares_of_the_lowest_empty_state_percent": {"Np 5f": 90, "Se 4p": 8, "the rest": 2}}, "ground_state": {"method": "r²SCAN", "program": "our DFT code", "energy_above_hull_meV_per_atom": 5, "magnetic_order": "antiferromagnetic"}, "notes_on_the_results": {"notes": ["Part of Np 6d lies far down, among the s bands, which pull its lower mark down to −12.1 eV, and can pull its centre too, which comes out at −3.89 eV, so neither is given as a value."]}, "run_times": {"this_property": ["Our DFT code, r²SCAN single point with density of states (16 atoms, 72 k-points, 490-point k-mesh for the density of states, spin-polarised): 6.8 min on 16 vCPUs (Intel Xeon)."]}}